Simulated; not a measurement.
{"formula": "K5AmO6", "space_group": "C2/m", "property": "magnetic ground state among collinear orders", "method": {"name": "r²SCAN", "program": "dft", "known_error": "On compounds of Ce, Yb and the actinides in our tests, it told rightly whether a magnet has a net moment or is an antiferromagnet in 29 of 41, and gave moments to 30 of 43 that have no magnetic order."}, "notes": ["The moments are spins alone, and a site's is that within a sphere whose radius is about 0.4 of its atom's shortest bond.", "A label such as O1 counts that element's sites, in the structure's order.", "The values with spin–orbit coupling rest on a further run, with no atom moved and the spins started along c. All the others leave it out.", "Nearly all the compounds of Am from which the hull is built are copies of like elements' compounds, so a missing competing phase is likelier than usual.", "A partly filled 5f shell has several states in r²SCAN, and a calculation can end in one that is up to 0.1 eV per atom above the lowest, with another gap and another ranking of the magnetic orders. In our tests against measurement, r²SCAN bound trivalent americium too weakly, by about 0.8 eV for each Am atom, and tetravalent by 0.4. So it can make americium divalent where it really isn't.", "The moments on americium are the spins alone, without the orbital moment, which opposes the spin and is usually as large or larger. The real moments on americium, and their order, may be quite different, or they may vanish.", "r²SCAN puts the filled 5f levels of americium too high and the empty ones too low, so the real gap may be much wider than r²SCAN's, as it was by 1.5 to 2 eV in our tests of three dioxides."], "caution": "Some of these results are doubtful; see the notes after them.", "structure": {"cell": {"a": 6.5, "b": 11.088, "c": 6.331, "beta": 110.68}, "sites": [["K", "2a", 0, 0, 0], ["K", "4g", 0, 0.3286, 0], ["K", "4h", 0, 0.1661, 0.5], ["Am", "2d", 0, 0.5, 0.5], ["O", "4i", 0.3155, 0, 0.6952], ["O", "8j", 0.1961, 0.3704, 0.7029]], "relaxed_in": "r²SCAN", "starting_structure": "a guess, made by putting other elements into another crystal's structure, with its cell estimated from like compounds, by learned potentials and a fit to DFT's volumes"}, "values": {"magnetic_order": "ferromagnetic", "kind_of_order_is_decided_in_this_method": false, "net_moment_μB_per_formula_unit": 2.0, "magnetisation_T": 0.11, "site_moments_μB": {"Am": 2.45, "O1": -0.15, "O2": -0.12}, "with_spin_orbit": {"sizes_of_spin_moments_μB": {"Am": 0.23}, "net_spin_moment_μB_per_formula_unit": 0.38}, "without_it_on_the_same_k_points": {"sizes_of_spin_moments_μB": {"Am": 2.45}, "net_spin_moment_μB_per_formula_unit": 2.0}, "list_of_orders": [{"order": "parallel spins", "energy_meV_per_magnetic_atom": 0}, {"order": "spins opposed in all of the Am–Am pairs at 6.33 Å and none at 6.43 Å", "energy_meV_per_magnetic_atom": 0.1}, {"order": "spins opposed in none of the Am–Am pairs at 6.33 Å and half at 6.43 Å", "energy_meV_per_magnetic_atom": 0.4}, {"order": "spins opposed in none of the Am–Am pairs at 6.33 Å and all at 6.43 Å", "energy_meV_per_magnetic_atom": 0.5}]}, "ground_state": {"method": "r²SCAN", "program": "dft", "energy_above_hull_meV_per_atom": 0}, "notes_on_the_results": {"notes": ["By their coarse meshes of k-points, the list's energies can be several meV off.", "The lowest orders that were compared lie within 1 meV per magnetic atom of each other, so in this method the crystal would order only below about 10 K, if at all, unless other pairs of spins couple more strongly.", "The magnetic order is undecided, since the lowest states are too close to rank with confidence. One of them has opposed spins and no net moment, and the values are for another.", "This is the lowest state found from seven collinear starts. The list's distances and energies, per Am, are from rougher runs with fewer k-points, on the structure relaxed from parallel spins. With the full k-points, and relaxed only where that promised a gain, the best other state lies 0.1 meV per Am higher. The gap depends on the order: in r²SCAN and on the same k-points, another state, with opposed spins and no net moment, has a gap that is 0.06 eV wider. The list leaves out further states, from +0.7 up."]}}